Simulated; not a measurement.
{"formula": "C16H6F4N4", "space_group": "P2_1/c", "property": "electric field gradients and quadrupole couplings", "method": {"name": "r²SCAN+rVV10", "program": "dft", "known_error": "In our tests on 74 crystals, 83 quadrupole couplings of various elements lay typically 10% from the measured ones, and within 25% four times in five, though small ones can be far off."}, "notes": ["The gradients are for atoms at rest. Vzz is the tensor's principal value of largest size. A coupling is the size of eQVzz/h, for the isotope's tabulated quadrupole moment Q (Stone, IAEA, INDC(NDS)-0833, 2021). A site's number counts its element's sites in the structure's order.", "Our tests had no ²H, and no ¹⁴N in a molecule. Where water or a CH₃, NH₃ or NH₄ group turns, a measured coupling is an average, and can be far smaller.", "The remaining notes are on the crystal's structure and ground state.", "In a crystal of molecules, the gap in r²SCAN+rVV10 was typically 35 to 45% narrower than by G₀W₀ in our tests."], "caution": "Some of these results are doubtful; see the notes after them.", "values": {"sites": {"C1": {"Vzz_1e21_V_per_m2": 3.96, "asymmetry": 0.61}, "C2": {"Vzz_1e21_V_per_m2": -0.88, "asymmetry": 0.63}, "C3": {"Vzz_1e21_V_per_m2": 4.07, "asymmetry": 0.6}, "C4": {"Vzz_1e21_V_per_m2": -1.39, "asymmetry": 0.76}, "C5": {"Vzz_1e21_V_per_m2": -2.2, "asymmetry": 0.14}, "C6": {"Vzz_1e21_V_per_m2": -0.72, "asymmetry": 0.1}, "C7": {"Vzz_1e21_V_per_m2": -1.91, "asymmetry": 0.97}, "C8": {"Vzz_1e21_V_per_m2": -2.22, "asymmetry": 0.42}, "H1": {"Vzz_1e21_V_per_m2": 2.9, "asymmetry": 0.08, "isotope": "2H", "quadrupole_coupling_size_MHz": 0.2, "highest_NQR_line_MHz": 0.154}, "H2": {"Vzz_1e21_V_per_m2": 2.89, "asymmetry": 0.07, "isotope": "2H", "quadrupole_coupling_size_MHz": 0.2, "highest_NQR_line_MHz": 0.154}, "H3": {"Vzz_1e21_V_per_m2": 2.56, "asymmetry": 0.2, "isotope": "2H", "quadrupole_coupling_size_MHz": 0.177, "highest_NQR_line_MHz": 0.142}, "N1": {"Vzz_1e21_V_per_m2": -7.86, "asymmetry": 0.98, "isotope": "14N", "quadrupole_coupling_size_MHz": 3.88, "highest_NQR_line_MHz": 3.87}, "N2": {"Vzz_1e21_V_per_m2": 5.62, "asymmetry": 0.81, "Vzz_axis": "at 71° to the line to its nearest atom, an H", "isotope": "14N", "quadrupole_coupling_size_MHz": 2.78, "highest_NQR_line_MHz": 2.64}, "F1": {"Vzz_1e21_V_per_m2": 28.6, "asymmetry": 0.16}, "F2": {"Vzz_1e21_V_per_m2": 28.5, "asymmetry": 0.14}}}, "structure": {"cell": {"a": 13.109, "b": 6.177, "c": 7.744, "beta": 91.19}, "sites": [["C", "4e", 0.0271, 0.0105, 0.329], ["C", "4e", 0.0769, 0.508, 0.1329], ["C", "4e", 0.1013, 0.0038, 0.4578], ["C", "4e", 0.1535, 0.5164, 0.2626], ["C", "4e", 0.2222, 0.5238, 0.3698], ["C", "4e", 0.3035, 0.5314, 0.4905], ["C", "4e", 0.3387, 0.1327, 0.1044], ["C", "4e", 0.3698, 0.7039, 0.5233], ["H", "4e", 0.3075, 0.2076, 0.6228], ["H", "4e", 0.3724, 0.636, 0.9682], ["H", "4e", 0.4934, 0.733, 0.701], ["N", "4e", 0.4191, 0.0665, 0.1973], ["N", "4e", 0.4369, 0.6383, 0.6444], ["F", "4e", 0.0556, 0.0189, 0.165], ["F", "4e", 0.1989, 0.0106, 0.4134]], "relaxed_in": "r²SCAN+rVV10", "starting_structure": "a measured one from the Crystallography Open Database"}, "ground_state": {"method": "r²SCAN+rVV10", "program": "dft", "energy_above_hull_meV_per_atom": 458, "magnetic_order": "none"}, "notes_on_the_results": {"notes": ["By Löwdin's projections, N1's p orbital along the axis of Vzz holds 1.51 electrons, and the two across it 1.15 each on average; N2's p orbital along the axis of Vzz holds 1.08 electrons, and the two across it 1.39 each on average. These counts move charge from anions to cations, so they compare only between sites with like neighbours, and to about 0.03 electron. In our tests such counts followed large changes of a gradient, but not always those of about 10%.", "Where the asymmetry is near 1, Vzz's sign and axis say little.", "The remaining notes are on the crystal's structure and ground state.", "Its volume ends 6% smaller than in the measured structure from which it began. The calculation leaves out thermal and zero-point expansion."]}, "run_times": {"this_property": ["r²SCAN+rVV10 single point with electric field gradients (60 atoms, 64 k-points): 31 s on 16 vCPUs (Intel Xeon).", "r²SCAN+rVV10 single point (60 atoms, 64 k-points): 50 s on 16 vCPUs (Intel Xeon).", "Together these used 22 vCPU-minutes."]}}